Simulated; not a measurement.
{"formula": "Rb3Cu2HgF9", "space_group": "P-3m1", "property": "magnetic ground state among collinear orders", "method": {"name": "r²SCAN", "program": "dft", "known_error": "On oxides and halides that come out as metals without a U in our tests, it told rightly whether a magnet has a net moment or is an antiferromagnet in 25 of 44, and gave moments to 32 of 38 that have no magnetic order. Its competing phases and elements may have used any of our builds. Put on one zero, their energies agreed within 0.13 meV per atom in nine of ten, but about one magnetic run in fifty ended in another state."}, "notes": ["The moments are spins alone, and a site's is that within a sphere whose radius is about 0.4 of its atom's shortest bond.", "A label such as F1 counts that element's sites, in the structure's order.", "The values with spin–orbit coupling rest on a further run, with no atom moved and the spins started along c. All the others leave it out.", "Without a U, r²SCAN can turn an insulating oxide or halide with moments into a metal.", "r²SCAN can give a metal moments that are too large, or that the real one lacks, and can choose the wrong order."], "caution": "Some of these results are doubtful; see the notes after them.", "values": {"magnetic_order": "ferromagnetic", "kind_of_order_is_decided_in_this_method": true, "net_moment_μB_per_formula_unit": 2.0, "magnetisation_T": 0.1, "site_moments_μB": {"Cu": 0.76, "F1": 0.09, "F2": 0.04}, "spin_polarisation_at_fermi_level_percent": -100, "whole_band_gap_of_the_insulating_spin_eV": 2.22, "with_spin_orbit": {"sizes_of_spin_moments_μB": {"Cu": 0.76}, "net_spin_moment_μB_per_formula_unit": 1.99}, "without_it_on_the_same_k_points": {"sizes_of_spin_moments_μB": {"Cu": 0.76}, "net_spin_moment_μB_per_formula_unit": 2.0}, "list_of_orders": [{"order": "parallel spins", "energy_meV_per_magnetic_atom": 0}, {"order": "spins opposed in none of the Cu–Cu pairs at 4.07 Å and all at 6.19 Å", "energy_meV_per_magnetic_atom": 14.3}, {"order": "spins opposed in 1/6 of the Cu–Cu pairs at 4.07 Å and 1/3 at 6.19 Å", "energy_meV_per_magnetic_atom": 18.3}, {"order": "spins opposed in 1/3 of the Cu–Cu pairs at 4.07 Å and 1/3 at 6.19 Å", "energy_meV_per_magnetic_atom": 25}, {"order": "spins opposed in all of the Cu–Cu pairs at 4.07 Å and none at 6.19 Å", "energy_meV_per_magnetic_atom": 107}]}, "structure": {"cell": {"a": 5.942, "c": 7.351}, "sites": [["Rb", "1a", 0, 0, 0], ["Rb", "2d", "1/3", "2/3", 0.332], ["Cu", "2d", "1/3", "2/3", 0.8506], ["Hg", "1b", 0, 0, 0.5], ["F", "3e", 0.5, 0, 0], ["F", "6i", 0.1773, 0.8227, 0.6874]], "relaxed_in": "r²SCAN", "starting_structure": "a calculated one from the Alexandria database"}, "ground_state": {"method": "r²SCAN", "program": "dft", "energy_above_hull_meV_per_atom": 25}, "notes_on_the_results": {"notes": ["By their coarse meshes of k-points, the list's energies can be several meV off.", "The polarisation is averaged over about 0.1 eV, and is negative since it favours the minority spin.", "The pairs that F bridges at over 140° are Cu–F–Cu at 4.07 Å (180°).", "This is the lowest state found from ten collinear starts. The list's distances and energies, per Cu, are from rougher runs with fewer k-points, on the structure relaxed from parallel spins. With the two compared states relaxed and with the full k-points, the best other state of short period lies 10.6 meV per Cu higher. An order that turns over less often, as with two layers up and two down, or unevenly, as with one spin in four, lies closer to parallel spins, at +8.4 meV per Cu with the full k-points, but isn't counted as the best other state. The list leaves out further states, from +30 up.", "The Cu ions lie on a symmetry axis and, by a rough count from the net moment, may have their d level partly filled, and no run started from a Jahn–Teller distortion that alternates from ion to ion. So r²SCAN could have missed a gap that needs such a distortion, or an order of the orbitals or charges.", "The ground state's Fermi level lies about 0.8 eV below a gap of about 0.7 eV, with 2 holes between them for every 15 atoms. It is a half-metal, with its gap in the majority spin."]}}